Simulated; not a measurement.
{"formula": "Ba3ZrOs2O9", "space_group": "P6_3/mmc", "property": "Mössbauer parameters", "of": {"nucleus": "189Os"}, "method": {"name": "r²SCAN", "program": "dft", "known_error": "In our tests its isomer shifts missed 5 measured ones by 0.18 mm/s on average, of a range of 5.3."}, "notes": ["The parameters are for atoms at rest. They are calculated with harder PAW data than usual. Velocities are for the γ ray of 36.2 keV. The coupling is eQVzz, for the ground level's tabulated quadrupole moment Q of +860 mb (Stone, IAEA, INDC(NDS)-0833, 2021).", "The hyperfine field rests on the calculated magnetic order, leaves out its orbital and dipolar parts, which can be as large, and isn't given as a value. It has hardly been tested at this nucleus, and may be several times off.", "The isomer shift is against a source of ¹⁸⁹Ir, from the density at the nucleus by a straight line that is fitted to the measured shifts of 5 sites. So few sites, none of them in an alloy, make the known error itself unsure, and three of them are complex ions, which we calculated in salts of our own choice. We haven't compared this nucleus's calculated couplings with measured ones.", "Spin–orbit coupling is left out, which can move the gradients at and beside Os. In our tests it moved some heavy elements' by next to nothing, and Bi's in Bi₂Se₃ by over half.", "The gradients are those of the magnetic state, whose order, uneven filling of the orbitals or slight distortion can give a site a gradient or an asymmetry that the structure's symmetry forbids.", "The gradient at Os depends on how its open d shell is filled, which spin–orbit coupling, left out here, can change. In our tests on four salts of Fe with nearly degenerate d orbitals, the splittings were mostly 1.6 to 3 times too large.", "The remaining notes are on the crystal's structure and ground state.", "Without a U, r²SCAN can turn an insulating oxide or halide with moments into a metal.", "The magnetic orders were compared without spin–orbit coupling, which is strong on Os, and can change which is lowest.", "r²SCAN can give a metal moments that are too large, or that the real one lacks, and can choose the wrong order."], "caution": "The crystal's structure or ground state is in some doubt; see the notes after the results.", "values": {"sites": {"Os": {"isomer_shift_mm_per_s": 0.79, "contact_hyperfine_field_T": null}}}, "structure": {"cell": {"a": 5.815, "c": 14.321}, "sites": [["Ba", "2b", 0, 0, 0.25], ["Ba", "4f", "1/3", "2/3", 0.0953], ["Zr", "2a", 0, 0, 0], ["Os", "4f", "1/3", "2/3", 0.6629], ["O", "6h", 0.5073, 0.0146, 0.25], ["O", "12k", 0.1705, 0.341, 0.5834]], "relaxed_in": "r²SCAN", "starting_structure": "a guess, made by putting other elements into another crystal's structure, and relaxing or resizing it with learned potentials"}, "ground_state": {"method": "r²SCAN", "program": "dft", "energy_above_hull_meV_per_atom": 12, "magnetic_order": "antiferromagnetic", "kind_of_order_is_decided_in_this_method": false}, "notes_on_the_results": {"notes": ["At Os the calculation gives a contact hyperfine field of size 32.6 T.", "By Löwdin's projections, Os's d orbitals hold 6.08 electrons, and dxy + dx²−y² − (dxz + dyz)/2 − dz² is +0.30, with z along the axis of Vzz. These counts move charge from anions to cations, so they compare only between sites with like neighbours, and to about 0.03 electron. A positive imbalance makes Vzz more positive, but uneven p orbitals, which aren't counted, often outweigh it.", "The remaining notes are on the crystal's structure and ground state.", "The magnetic order is undecided, since the lowest states are too close to rank with confidence.", "The Os ions lie on a symmetry axis and, by a rough count from the net moment, may have their d level partly filled. Uniform strains that split it led to no clearly lower state, but no run started from a Jahn–Teller distortion that alternates from ion to ion. So r²SCAN could have missed a gap that needs such a distortion, or an order of the orbitals or charges.", "Spin–orbit coupling takes the ground state's density of states at the Fermi level from 0.45 to 0.30 per eV per atom.", "By the formula's charges, its Os has four 5d electrons, and in an octahedron spin–orbit coupling usually leaves such an ion with no moment (J = 0). So the real crystal may well have no moments on Os, and no order of them. In our tests K₂OsBr₆ and Ba₂YIrO₆ kept their moments even with the coupling, though both are really non-magnetic (Warzanowski et al., doi:10.1103/PhysRevB.108.125120, 2023; and Hammerath et al., arXiv:1707.06027, 2017)."]}, "run_times": {"this_property": ["r²SCAN single point with electric field gradients, 2 runs (30 atoms, spin-polarised, 800 eV cutoff): 2.9 min (324 k-points) and 8.1 min (147 k-points) on 16 vCPUs (Intel Xeon).", "r²SCAN single point (30 atoms, 400 k-points, spin-polarised): 78 s on 16 vCPUs (AMD EPYC).", "Together these used 3.3 vCPU-hours."]}}